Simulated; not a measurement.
{"step": "Ta(CH3)3Cl2* + AlH2* → Ta(CH3)3Cl* + AlH2Cl*", "face": "Al₃Ta(110)", "about": "Part of a network of reactions for the thermal atomic layer deposition of Al3Ta on itself. The slab was cut from the crystal at rev-vdW-DF2's lattice (a = 3.846, c = 8.550 Å), and is 8.1 Å thick, with its lowest 57% of atoms held and Al outermost. In rev-vdW-DF2 it had the lowest surface energy of 23 endings of 9 low-index faces that aren't polar, each in its smallest cell, at chemical potentials midway between those of the film's equilibria with its two neighbouring solids. In rev-vdW-DF2's tests of this slab with Cl, CO and an adatom, a finer k-mesh than the energies' moved an energy of adsorption by up to 0.01 eV (0.7%), a wider cell (where the site was the same) by 0.01 eV (0.6%), and more held layers by 0.04 eV (2.3%), where the percentages are of those energies' mean size.", "method": "Plane-wave PAW DFT in our DFT code. rev-vdW-DF2 made the structures and vibrations, from starts that learned potentials proposed, and r²SCAN+rVV10, optB88-vdW and RPBE are single points on those structures. optB88-vdW is close kin to rev-vdW-DF2, so their agreement shows little, and RPBE has no dispersion, so it binds large fragments too weakly. A star marks what is adsorbed. Each fragment is alone in its cell on a clean face, where a film that grows is crowded and rough. Energies are electronic, with no zero-point energy unless they say so. The slab is Al66Ta18, with its lowest 48 atoms held, in a cell of 1.40 nm² by 27.5 Å, with a dipole correction. Its k-mesh is 2×2 shifted for structures and 3×3 for energies, which are extrapolated from a Gaussian smearing of 0.2 eV. Each energy had a search for lower electronic states. rev-vdW-DF2's also tested for a magnet, and the other methods have spin only where it found one. Wavenumbers are with the slab held still, so by the reduced mass the stretch of a bond to one of its atoms is too low, by up to about half where that atom is much the lighter. Reactants and products are each at their lowest found, and apart, from runs that aren't among those timed here. For a metal complex that any cycle doses, a whole silane, H2, O2, O3 and N2O, that is only among the forms in which it lands from the gas. Atoms count as bonded within 1.22 times the sum of their covalent radii plus 0.1 Å, and hollows of different stacking aren't told apart.", "search": "The learned potential PET-MAD began 18 scans and 40 guesses with the bonds half made, and refined the lowest, which it also tried at 24 other places. Another learned potential climbed from 32 copies of the lowest tops. DFT tried 4 of the lowest paths, and a lower one may exist. Moves between sites and conformers are taken to be faster than the step. One calculator jumped between all these structures, which is the likely cause of any warning on its trajectory's energy.", "known_errors": ["Against 15 barriers of small molecules on Ru, Rh, Ir and NiAl, derived from measurements (three are those of functionals that match molecular beams, one of them RPBE), the mean absolute error was 0.41 eV (46% of the mean size) in rev-vdW-DF2, 0.50 (55%) in r²SCAN+rVV10, 0.35 (39%) in optB88-vdW and 0.16 (18%) in RPBE. On average rev-vdW-DF2 put the 7 from the gas 0.56 eV (77%) too low, the 5 splittings on the surface 0.29 eV (31%) too low and the 3 recombinations 0.28 eV (22%) too high. In rev-vdW-DF2, 29 differences between them of over 0.2 eV (0.87 on average) were 58% off, and 86% had the right sign. So rev-vdW-DF2 missed our pass mark (0.2 eV and 25%, with differences under 50% off and 85% right in sign). RPBE met it. Trends between faces are barely tested. No measured case had a halogen, a precursor or a large ligand, or was on Mo or a silicide.", "In all 26 whole reactions that were checked against tabulated enthalpies (of metal halides, carbonyls and RuO₄), all four methods put the way from the gaseous precursor to the film too far uphill, by a mean 1.6 to 1.9 eV a molecule (47% to 57% of the mean size). Their spread doesn't show this error, and how it's shared among the steps is unknown.", "A random 162 steps were searched again on PET-MAD alone, about three times as hard and from another seed. In rev-vdW-DF2 its top was over 0.1 eV lower (about 14% of a typical barrier) in 24, and that much higher in 11. Only 10 of the lower ones were converged saddles that lead to the products, and those were at most 0.5 eV lower.", "As a test of the program alone, VASP made r²SCAN+rVV10 single points on the same structures for 1099 steps of smaller fragments without spin. Its barriers differed from our DFT code's by a mean 0.004 eV (0.6% of their mean size), and by at most 0.03."], "outcome": "On the lowest proposed path DFT couldn't converge this step's saddle, so the barrier is only an estimate, which may be too high or too low. The top is no stationary point: DFT relaxed it with its reacting coordinates held where PET-MAD's path was highest, and with springs on any other bond within the adsorbate that was about to part. ", "reaction_energy_eV": {"rev-vdW-DF2": -2.35, "r²SCAN+rVV10": -2.5, "optB88-vdW": -2.19, "RPBE": -1.6, "range": "0.90 eV, 42% of their mean size (0.31 eV without RPBE)", "signs": "agree"}, "in_rev-vdW-DF2": {"apart": {"Ta(CH3)3Cl2*": "Cl to 1 Al", "AlH2*": "Al to 3 Al and 1 Ta; H to 1 Al", "AlH2Cl*": "Al to 2 Al and 1 Ta; H to 1 Al (×2)", "Ta(CH3)3Cl*": "Ta to 4 Al and 1 Ta; C to 1 Al (×3); Cl to 1 Al"}, "at_the_top": {"bonds_to_the_slab_Å": {"Ta1–Al(s)": [3.31], "Cl15–Al(s)": [2.36], "Al16–Al(s)": [2.65, 2.9, 3.02], "Al16–Ta(s)": [2.68], "H18–Al(s)": [1.75]}, "own_bonds_Å": {"Ta1–C2": 2.17, "Ta1–C6": 2.15, "Ta1–C10": 2.16, "Ta1–Cl14": 2.31, "Ta1–Cl15": 2.57, "Al16–H17": 1.59, "Al16–H18": 1.8}, "bader_charge_e": -0.87, "bader_charges_e": {"Ta1": 2.08, "C2": -0.45, "C6": -0.42, "C10": -0.42, "Cl14": -0.61, "Cl15": -0.77, "Al16": 1.21}, "work_function_eV": {"clean": 4.01, "with_it": 4.08}, "d_band_centre_of_the_bonded_atoms_when_clean_eV": 0.47, "largest_move_of_a_slab_atom_Å": 0.17, "wavenumbers_cm-1": "22 24 36 40 48 90 99 110 116 136 149 170 188 193 203 233 265 268 274 302 317 339 438 471 476 486 513 545 566 590 623 645 652 1133 1152 1153 1168 1298 1346 1360 1368 1374 1380 1387 1840 2856 2910 2921 2959 2986 2999 3011 3014 3017", "structure_Å": "Ta1 0.00 0.00 3.34; C2 0.17 2.13 2.98; H3 1.20 2.52 2.94; H4 -0.30 2.52 3.91; H5 -0.40 2.55 2.14; C6 1.49 0.48 4.81; H7 2.42 0.79 4.29; H8 1.73 -0.41 5.41; H9 1.19 1.29 5.48; C10 -1.27 -0.59 4.98; H11 -2.06 -1.30 4.68; H12 -0.65 -1.05 5.77; H13 -1.77 0.30 5.40; Cl14 1.10 -1.95 2.75; Cl15 -2.39 0.43 2.48; Al16 1.62 -6.05 1.40; H17 2.06 -5.63 2.88; H18 0.51 -7.42 1.77; Al(s) 0.51 0.54 0.11; Al(s) -2.22 0.57 0.13; Ta(s) 1.88 -5.81 -1.25; Al(s) 3.25 -8.00 0.00; Al(s) 0.47 -3.63 -0.01; Al(s) 0.44 -8.05 0.13"}}, "notes": ["Ta(CH3)3Cl2* is taken as it lands from the gas, with no full bond from its Ta to the slab. A form with one may be much lower, and may be the one in which it lands on another face.", "Another path has a saddle in rev-vdW-DF2, at +0.68 eV from this top."], "run_times": ["a search for a fragment's poses with the learned potential PET-MAD (99 atoms): 643 s on 16 vCPUs (AMD EPYC).", "a search for a step's saddles with the learned potential PET-MAD (102 atoms): 2,139 s on 16 vCPUs (Intel Xeon).", "rev-vdW-DF2 search for a saddle and its ends in our DFT code, with the learned potential PET-MAD choosing the steps (102 atoms): 6,172 s on 16 vCPUs (AMD EPYC).", "rev-vdW-DF2 relaxation of a slab in our DFT code (84 atoms): 35 s on 16 vCPUs (AMD EPYC).", "rev-vdW-DF2 single point on a slab in our DFT code, with a search for lower electronic states, 3 runs (84 to 102 atoms): 17 to 628 s each on 16 vCPUs (AMD EPYC, Intel Xeon).", "r²SCAN+rVV10 single point on a slab in our DFT code, with a search for lower electronic states, 2 runs (84 to 102 atoms): 101 to 284 s each on 16 vCPUs (AMD EPYC, Intel Xeon).", "optB88-vdW single point on a slab in our DFT code, with a search for lower electronic states, 2 runs (84 to 102 atoms): 38 to 55 s each on 16 vCPUs (AMD EPYC).", "RPBE single point on a slab in our DFT code, with a search for lower electronic states, 2 runs (84 to 102 atoms): 43 to 55 s each on 16 vCPUs (AMD EPYC).", "searches for saddles and their ends with a learned potential, and not DFT (102 atoms): 28 s on one shared H100.", "rev-vdW-DF2 force constants of an adsorbate by finite differences in our DFT code, 3 runs (102 atoms): 807 to 2,178 s each on 16 vCPUs (AMD EPYC, Intel Xeon)."]}